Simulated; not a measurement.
{"formula": "KAg5F6", "space_group": "C2/m", "property": "band gap", "method": {"name": "HSE06, without phonons or spin–orbit coupling, but for the values that name the coupling", "program": "dft", "known_error": "In our tests on 80 compounds of Cu or Ag, HSE06 missed the measured gap by 0.35 eV on average, and was usually too narrow."}, "structure": {"cell": {"a": 6.324, "b": 9.93, "c": 5.996, "beta": 103.74}, "sites": [["K", "2a", 0, 0, 0], ["Ag", "2d", 0, 0.5, 0.5], ["Ag", "4g", 0, 0.3514, 0], ["Ag", "4h", 0, 0.1848, 0.5], ["F", "4i", 0.2383, 0, 0.7005], ["F", "8j", 0.2514, 0.321, 0.7692]], "relaxed_in": "r²SCAN", "starting_structure": "a calculated one from the Alexandria database"}, "values": {"band_gap_eV": 2.01, "gap_type": "direct", "valence_top_at": "Γ", "conduction_bottom_at": "Γ", "least_direct_gap_eV": 2.01, "band_gap_with_spin_orbit_eV": 1.97}, "ground_state": {"method": "r²SCAN", "program": "dft", "energy_above_hull_meV_per_atom": 32, "band_gap_eV": 0.71, "magnetic_order": "none"}, "notes_on_the_results": {"notes": ["The gap with spin–orbit coupling is HSE06's, less the 0.04 eV that the coupling takes from the gap in r²SCAN on this structure."]}, "run_times": {"this_property": ["HSE06 single point with band energies (12 atoms, 84 k-points, bands at 6 k-points): 33 s on 16 vCPUs (Intel Xeon).", "r²SCAN+SOC single point with band energies (12 atoms, 84 k-points, with a search for the band edges over many further k-points): 35 s on 16 vCPUs (Intel Xeon).", "Together these used 18 vCPU-minutes.", "Of these, the runs added for a study of the band edges with spin–orbit coupling (methods run: r²SCAN+SOC) used 9.3 vCPU-minutes.", "A calculation may also rest on runs that weren't added for it."]}}